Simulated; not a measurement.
{"formula": "Fe6NiIr", "space_group": "P4/mmm", "property": "magnetic ground state among collinear orders", "method": {"name": "r²SCAN", "program": "dft", "known_error": "On metals of V to Ni other than oxides and halides in our tests, it told rightly whether a magnet has a net moment or is an antiferromagnet in 82 of 96, made strong magnets' net moments 14% too large on average, and gave moments to 13 of 22 that have no magnetic order. Its competing phases and elements may have used any of our builds. Put on one zero, their energies agreed within 0.13 meV per atom in nine of ten, but about one magnetic run in fifty ended in another state."}, "notes": ["The moments are spins alone, and a site's is that within a sphere whose radius is about 0.4 of its atom's shortest bond.", "A label such as Fe1 counts that element's sites, in the structure's order.", "The values with spin–orbit coupling rest on a further run, with no atom moved and the spins started along c. All the others leave it out.", "Moments that are too large can reverse the polarisation's sign, as they do in iron.", "r²SCAN puts the magnetic metals Cr, Fe and Co too low in energy beside many of their compounds, so one that has been made can seem unstable, most of all where that element is among its competing phases.", "In our tests r²SCAN made most magnetic metals' net moments too large, a few by over half. A weak moment can be several times too large, and even a large one may not be real.", "The magnetic orders were compared without spin–orbit coupling, which is strong on Ir, and can change which is lowest."], "caution": "Some of these results are doubtful; see the notes after them.", "values": {"magnetic_order": "ferromagnetic", "kind_of_order_is_decided_in_this_method": true, "net_moment_μB_per_formula_unit": 18.75, "magnetisation_T": 2.24, "site_moments_μB": {"Fe1": 2.74, "Fe2": 2.61, "Fe3": 3.07, "Ni": 1.08, "Ir": 0.81}, "spin_polarisation_at_fermi_level_percent": -31, "with_spin_orbit": {"sizes_of_spin_moments_μB": {"Fe": {"from": 2.61, "to": 3.06}, "Ni": 1.08, "Ir": 0.78}, "net_spin_moment_μB_per_formula_unit": 18.7}, "without_it_on_the_same_k_points": {"sizes_of_spin_moments_μB": {"Fe": {"from": 2.61, "to": 3.07}, "Ni": 1.08, "Ir": 0.81}, "net_spin_moment_μB_per_formula_unit": 18.74}, "list_of_orders": [{"order": "parallel spins", "energy_meV_per_magnetic_atom": 0}, {"order": "spins opposed in none of the Fe2–Fe3 pairs at 2.49 Å, none of the Fe3–Ni pairs at 2.49 Å and half of the Fe1–Fe3 pairs at 2.53 Å", "energy_meV_per_magnetic_atom": 133}, {"order": "spins opposed in 1/4 of the Fe2–Fe3 pairs at 2.49 Å, 1/4 of the Fe3–Ni pairs at 2.49 Å and 1/4 of the Fe1–Fe3 pairs at 2.53 Å (0.7 μB on Ni)", "energy_meV_per_magnetic_atom": 168}, {"order": "spins opposed in all of the Fe2–Fe3 pairs at 2.49 Å, none of the Fe3–Ni pairs at 2.49 Å and none of the Fe1–Fe3 pairs at 2.53 Å", "energy_meV_per_magnetic_atom": 223}]}, "structure": {"cell": {"a": 4.099, "c": 5.794}, "sites": [["Fe", "1a", 0, 0, 0], ["Fe", "1d", 0.5, 0.5, 0.5], ["Fe", "4i", 0, 0.5, 0.2564], ["Ni", "1b", 0, 0, 0.5], ["Ir", "1c", 0.5, 0.5, 0]], "relaxed_in": "r²SCAN", "starting_structure": "a calculated one from the Open Quantum Materials Database"}, "ground_state": {"method": "r²SCAN", "program": "dft", "energy_above_hull_meV_per_atom": 22}, "notes_on_the_results": {"notes": ["By their coarse meshes of k-points, the list's energies can be several meV off.", "The polarisation is averaged over about 0.1 eV, and is negative since it favours the minority spin.", "This is the lowest state found from 20 collinear starts. The list's distances and energies, per Fe or Ni atom, are from rougher runs with fewer k-points, on the structure relaxed from parallel spins. With the two compared states relaxed and with the full k-points, the best other state lies 125 meV per Fe or Ni atom higher. The list leaves out further states, from +214 up."]}}